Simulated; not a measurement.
{"material": "amorphous Al₅₉Si₃₃Sr₈ oxide", "nominal_atomic_percent": {"Al": 22.48, "O": 61.9, "Si": 12.57, "Sr": 3.05}, "how_its_cells_were_made": "The learned potential PET-MAD-S 1.6 cooled 6 melts of about 98 atoms (starting temperature 3800 to 4100 K) at 84 to 91 K/ps, with its pressure corrected to DFT's, to 45% of their starting temperature, and then to 300 K in a few ps. VASP, in r²SCAN+rVV10 without spin, then relaxed each glass's atoms and volume at 0 K. Springs kept the hot anions from pairing. So fast a quench leaves more disorder than a real glass has, and the composition may really crystallise or unmix.", "cells": 6, "density": {"method": "The volume that VASP's r²SCAN+rVV10 gave after the learned potential's quench.", "known_error": "It was 4% from the measured density (root mean square) in 45 oxide glasses and dense films.", "g_per_cm3": 3.0}, "thermal_conductivity": {"method": "Calculated by the harmonic theory of Allen and Feldman, in r²SCAN+rVV10 without spin, by our plane-wave PAW DFT code. That relaxed each cell's atoms again at its volume, to 0.003 eV/Å, and found its force constants by perturbation theory, at 500 eV and Γ. They were interpolated to 4×4×4 wavevectors, with the long-ranged forces of the Born charges. A mode's diffusivity sums its couplings to the others by the heat flux, and we gave that sum's delta function a Gaussian's standard deviation of 1.5 meV, which is four spacings of the lower half of the modes. The modes have Bose–Einstein statistics, and the structure is frozen at every temperature. Anharmonicity, the long free paths of sound waves, any electrons' heat and a film's interfaces are left out.", "known_error": "It usually reads low, and it failed its check on films. For about 55 bulk oxide glasses at room temperature, it gave a median 0.8 of the measured value, and 0.65 to 1.1 for eight in ten. About a quarter of those were measured as diffusivities, which we multiplied by our own heat capacities. For 19 oxide and nitride films the median was 0.8 too, but that range was 0.5 to 1.6, and it predicted the changes between one laboratory's films no better than assuming none. In–Zn and In–Ga–Zn oxides read 0.45 to 0.75, and no oxide of Hf or Zr could be checked. Other temperatures are nearly unchecked, and the cold values can be much lower still, as Si₃N₄'s was at 100 K.", "numerical_tests": "In tests on three to fourteen oxide cells each, other k-points, a higher cutoff or HSE06 moved the value at 300 K by under 2%. Twice the atoms moved Al₂O₃'s by 2%, and SiO₂'s by −1 ± 8%. VASP's force constants, with our own sum, agreed within 3% in two cells.", "cautions": ["Some of these results are doubtful; see the notes after them."], "at_300_k_w_per_m_k": 1.07, "its_standard_error_over_the_cells": 0.02, "by_cell_at_300_k_w_per_m_k": {"1": 1.06, "2": 1.09, "3": 1.07, "4": 1.05, "5": 0.982, "6": 1.14}, "thermal_diffusivity_at_300_k_mm2_per_s": 0.497, "by_temperature_w_per_m_k": {"100 K": 0.467, "150 K": 0.691, "200 K": 0.857, "250 K": 0.977, "300 K": 1.07, "400 K": 1.18, "500 K": 1.25, "600 K": 1.3}, "notes_on_the_results": {"cautions": ["In cell 6, some interpolated modes away from Γ are imaginary, and are left out.", "In cell 6, halving or doubling the Gaussian changes the value at 300 K by 13%.", "In cell 6, halving or doubling the Gaussian changes the value at 100 K by 29%."]}}, "minimum_thermal_conductivity": {"method": "Cahill and Pohl's formula, for comparison, with the speeds of sound from Voigt's averages of VASP's r²SCAN+rVV10 elastic constants. For those a learned potential proposed how the ions follow a strain.", "known_error": "For about 75 oxides and nitrides, the value at 300 K was a median 1.0 times the measured one, and 0.7 to 1.6 for eight in ten. Such cells' Young's moduli average about a fifth under the measured ones, so the speeds are probably a tenth low.", "longitudinal_and_transverse_speeds_km_per_s": [6.64, 3.64], "at_300_k_w_per_m_k": 1.2, "at_high_temperature_w_per_m_k": 1.5}, "thermodynamics": {"method": "Our harmonic sums over the same r²SCAN+rVV10 modes of our DFT code, at constant volume.", "known_error": "They weren't checked against measurements. They leave out anharmonicity, expansion, the glass transition and the configurational entropy.", "heat_capacity_j_per_g_k": {"100 K": 0.242, "150 K": 0.393, "200 K": 0.521, "250 K": 0.628, "300 K": 0.715, "400 K": 0.839, "500 K": 0.919, "600 K": 0.971}, "vibrational_entropy_at_300_k_j_per_k_and_mole_of_atoms": 14.5, "zero_point_energy_mev_per_atom": 93.4}, "vibrations": {"method": "Our sums over the same harmonic r²SCAN+rVV10 modes and Allen–Feldman diffusivities of our DFT code, with the cells pooled. A participation ratio is 1 where all atoms share a mode's energy equally.", "known_error": "They weren't checked against measurements. In four cells of various glasses, VASP's wavenumbers agreed within about 5 cm⁻¹ (root mean square). So small a cell describes the lowest band poorly, and overstates a localised mode's participation ratio.", "columns": ["per cent of the modes", "their mean diffusivity in mm²/s", "per cent of the conductivity at 300 K", "their mean participation ratio at Γ", "per cent of the infrared intensity at Γ, by the Born charges of every cell"], "by_wavenumber_per_cm": {"0 to 100": [4.9, 0.832, 12.8, 0.18, 0.7], "100 to 200": [12.4, 0.642, 24.1, 0.43, 1.8], "200 to 300": [13.7, 0.585, 22.5, 0.48, 3.7], "300 to 400": [13.3, 0.495, 16.6, 0.48, 6.5], "400 to 500": [11.4, 0.398, 10.0, 0.45, 10.2], "500 to 600": [9.0, 0.353, 5.8, 0.4, 8.8], "600 to 700": [8.7, 0.303, 4.0, 0.35, 11.8], "700 to 800": [7.4, 0.224, 2.0, 0.26, 11.8], "800 to 900": [5.0, 0.182, 0.9, 0.15, 13.6], "900 to 1000": [6.3, 0.162, 0.7, 0.13, 13.0], "1000 to 1100": [4.9, 0.167, 0.4, 0.11, 11.4], "1100 to 1200": [2.7, 0.208, 0.2, 0.08, 5.7], "1200 to 1300": [0.3, 0.078, 0.0, 0.03, 0.8]}}, "dielectric_response": {"method": "Perturbation theory in r²SCAN+rVV10 by our DFT code, on a shifted 2×2×2 mesh, with the ions' part from the harmonic modes at Γ. One soft mode can dominate that part in a cell, so these are medians over every cell.", "known_error": "These weren't themselves checked against measurements. In 356 oxide cells both constants were a median 2% above those of a method in VASP, whose static constant erred by about 25% against measured oxides. That one was 1.6 to 1.8 times too high for five of nine films with much La or Zr, and only 0.4 to 0.6 of the four highest measured constants, those of Nb₂O₅, SrTa₂O₆, LaLuO₃ and a bismuth borate.", "electronic_dielectric_constant": 2.61, "static_dielectric_constant": 7.79, "mean_born_charges_e": {"Al": 2.74, "O": -1.76, "Si": 3.12, "Sr": 2.5}}, "run_times": ["r²SCAN+rVV10 relaxation, perturbation theory with a field and Allen–Feldman sums in our DFT code, 6 runs (97 to 100 atoms): 288 to 382 s each on 16 vCPUs (AMD EPYC)."]}